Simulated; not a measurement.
{"formula": "Cs2OsO5", "space_group": "Fmm2", "property": "Bader charges", "method": {"name": "r²SCAN+rVV10, with Bader's analysis of the density", "program": "our DFT code", "known_error": "In our tests on over 100 crystals, our DFT code's and VASP's mean charges of an element differed by 0.01 e in the median, and by about 0.3 e at most, in perchlorates, where our DFT code's match a calculation with all the electrons."}, "notes": ["Sites are numbered by element in the order of the structure's list, and are given only where an element's atoms differ by 0.05 e or more.", "A Bader charge is not an oxidation state: in a salt it's usually smaller, and in an alloy it also counts how the atoms share the space.", "Our own script averages the atoms' charges, and gives any maximum of the density on a bond between two like atoms of a non-metal or metalloid to those atoms.", "The values leave out spin–orbit coupling.", "The remaining notes are on the crystal's structure and ground state.", "The gap in r²SCAN+rVV10 is typically 20 to 30% too narrow, by our tests."], "structure": {"cell": {"a": 8.793, "b": 10.019, "c": 8.343}, "sites": [["Cs", "8b", 0.25, 0.25, 0], ["Os", "4a", 0, 0, 0.2613], ["O", "4a", 0, 0, 0.4701], ["O", "8c", 0, 0.1806, 0.245], ["O", "8d", 0.1815, 0, 0.1692]], "relaxed_in": "r²SCAN+rVV10", "starting_structure": "a calculated one from the Alexandria database"}, "values": {"mean_charges_e": {"Cs": 0.91, "Os": 2.84, "O": -0.93}, "charges_of_unlike_sites_e": {"O1": -0.85, "O2": -0.98, "O3": -0.93}, "mean_basin_volumes_Å3": {"Cs": 35.1, "Os": 10.8, "O": 17.3}}, "ground_state": {"method": "r²SCAN+rVV10", "program": "our DFT code", "energy_above_hull_meV_per_atom": 32, "magnetic_order": "none"}, "notes_on_the_results": {"notes": ["The basins leave out 9% of the cell, where the density is under 0.001 electrons per bohr³.", "The remaining notes are on the crystal's structure and ground state.", "The crystal lies 32 meV per atom above another structure of this formula, one built by analogy with a form of K₂OsO₅, in space group P6_3/m."]}, "run_times": {"this_property": ["Our DFT code, r²SCAN+rVV10 single point with Bader charges (8 atoms, 6×6×6 k-mesh): 36 s on 4 vCPUs (Intel Xeon)."]}}